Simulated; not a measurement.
{"compound": "Sm(C5H4SiMe3)3", "formula": "C24H39Si3Sm", "g_per_mol": 562.2, "ligands_with_charges_guessed_from_their_bond_lengths": {"C5H4SiMe3": "C[Si](C)(C)c1cc[cH-]c1, bound by 5 C"}, "crystal": "The start is a measured structure (at 123 K, Soller et al., 2016, doi:10.1021/acs.macromol.5b01937; COD 1554158). As it's used here, it's in Pbca and is made of molecules, with 8 C24H39Si3Sm in a primitive cell.", "method": "Plane-wave PAW DFT in VASP 6.6.1, at 520 eV, without spin–orbit coupling. rev-vdW-DF2 relaxed the crystal, with its cell and in its starting symmetry unless a mode at Γ proved clearly unstable, and the free molecule. r²SCAN-D4, r²SCAN+rVV10 and, in all but the dearest crystals, PBE0-D4 are single points on those structures. The compound is taken to stay this crystal and to evaporate whole: melting, other crystal forms, the loss of a ligand and decomposition weren't calculated, so a value doesn't show that it can be sublimed. Each molecule is in a cube that keeps it over 9 Å from its images, with a dipole correction. The crystal's k-mesh is 2×1×1 for its energies, in a primitive cell of 8.2×21.9×28.8 Å, and repeats over at least 10.5 Å for its relaxation. PBE0's exact exchange is cut off at 7 Å in both phases. No larger or smaller molecule was tried in the vapour. Its vibrations weren't calculated, so it has no vapour pressure, and the crystal's stability is untested.", "known_errors": ["In a check against measurements, rev-vdW-DF2 met our marks for enthalpies and temperatures, but missed our mark for changes between like compounds. They're mostly halides, carbonyls, cyclopentadienyls and β-diketonates, with no amide or alkoxide. Some vibrations, single points and gases' shapes were redone after its first scores.", "On 69 measured crystals the enthalpy's mean error was 13% in rev-vdW-DF2, 13% in r²SCAN-D4, 19% in r²SCAN+rVV10 and 11% in PBE0-D4, with biases of +8%, +3%, +17% and +3%. Part of that is the measurements', as two of one compound differ by 13% on average, in the 39 that have several. In rev-vdW-DF2 the change between 92 like pairs was off by 14 kJ/mol (81% of its mean size), with the right sign in 40 of the 53 changes of 10 kJ/mol or more.", "On 29, the kelvins at which a measured pressure is reached were off by 8%, 12%, 8% and 12%, in that order of methods, and the pressures by a mean 1.0, 1.6, 1.0 and 1.7 powers of ten. For the 16 metal-organics, hypothetical packings included, log10 of the calculated pressure over the measured one averaged +1.2, +1.9, +0.1 and +2.4, and 9 M(acac)3's entropies of sublimation were 12 to 20% too high, which r²SCAN+rVV10's high enthalpies offset.", "Hypothetical packings were off by 24% in 25 enthalpies and 15% in 6 temperatures, in rev-vdW-DF2. The worst temperature, ZrBr4's, was off by -44%.", "A second DFT program, our DFT code, repeated 44 early crystals' static energies on the same structures. It differed by a mean 1.5% in r²SCAN+rVV10, but was always lower in rev-vdW-DF2: by 4 to 7% for compounds with carbon, and by up to 18% for halides.", "In small crystals, 680 eV (six tested) or finer grids (five) moved the static energies by 0.6% at most. Another 3 Å on the least vacuum and the mesh's least repeat (eleven) moved them by up to 0.3%, or 2% in SbI3. A larger cell for the vibrations moved six crystals' entropies by up to 1.6%, and their lowest optical modes by up to 7%, but in 39 whose first cell had forces of over 0.04 eV/Å it moved the entropy by up to 6%, and in 17 of those a low mode by 10 to 58%. ", "For a random 30 early molecules of over 35 atoms, a longer search of the gas's shapes, from another seed, gained at most 0.6 kJ/mol (0.3% of the static energy). "], "spin": {"net_unpaired_electrons": "0", "about": "No other spin of the crystal's own molecule was calculated. The 4f shell of Sm is held in the core, and isn't counted."}, "sublimation": [{"change": "Sm(C5H4SiMe3)3, crystal → Sm(C5H4SiMe3)3, gas", "static_energy_kJ_per_mol": {"rev-vdW-DF2": 152.9, "r²SCAN-D4": 130.3, "r²SCAN+rVV10": 151.9, "PBE0-D4": 130.4, "range": "22.6 kJ/mol, 16% of their mean size"}, "enthalpy_at_298_K_kJ_per_mol_guessed_as_2RT_less": {"rev-vdW-DF2": 147.9, "r²SCAN-D4": 125.3, "r²SCAN+rVV10": 146.9, "PBE0-D4": 125.4, "range": "22.6 kJ/mol, 17% of their mean size"}}], "parts_of_the_first_static_energy_kJ_per_mol": {"parting_the_rigid_molecules_in_rev-vdW-DF2": 165.4, "their_relaxing_in_the_gas_in_rev-vdW-DF2": -12.5, "the_D4_term_of_r²SCAN-D4": 96.7, "the_D4_term_of_PBE0-D4": 155.1}, "in_rev-vdW-DF2": {"mean_bonds_Å": {"measured": {"Sm–C": 2.739}, "relaxed_crystal": {"Sm–C": 2.741}, "gas": {"Sm–C": 2.743}}, "crystal": {"density_g_per_cm3": 1.439, "short_contacts_between_molecules_Å": {"C···H": 2.68, "H···H": 2.19, "C···C": 3.46}, "space_group": "Pbca", "hall_symbol": "-P 2ac 2ab", "cell_Å_and_degrees": [8.211, 21.922, 28.841, 90.0, 90.0, 90.0], "fractional_sites": "Sm 0.4276 0.2681 0.6248; Si 0.2632 0.1117 0.6802; Si 0.2831 0.3996 0.5263; Si 0.7370 0.4103 0.6487; C 0.2629 0.0694 0.7373; C 0.0660 0.0957 0.6494; C 0.4399 0.0832 0.6445; C 0.2724 0.4564 0.5753; C 0.0952 0.4116 0.4896; C 0.4672 0.4113 0.4884; C 0.7491 0.4624 0.5969; C 0.5624 0.4329 0.6876; C 0.9277 0.4183 0.6844; C 0.2586 0.2986 0.7029; C 0.4169 0.2825 0.7192; C 0.1555 0.2321 0.5774; C 0.2899 0.2143 0.5491; C 0.7137 0.2441 0.5810; C 0.7375 0.2240 0.6275; C 0.1814 0.2447 0.6871; C 0.4377 0.2194 0.7123; C 0.1483 0.2963 0.5776; C 0.3619 0.2679 0.5309; C 0.7037 0.3084 0.5816; C 0.7446 0.2761 0.6564; C 0.2926 0.1949 0.6915; C 0.2771 0.3198 0.5487; C 0.7203 0.3294 0.6286; H 0.2503 0.0198 0.7319; H 0.1613 0.0845 0.7595; H 0.3769 0.0775 0.7565; H 0.0681 0.1109 0.6130; H 0.9626 0.1180 0.6669; H 0.0427 0.0462 0.6490; H 0.4320 0.0336 0.6388; H 0.4429 0.1050 0.6100; H 0.5573 0.0926 0.6617; H 0.2610 0.5035 0.5622; H 0.3798 0.4547 0.5981; H 0.1641 0.4471 0.5968; H 0.0842 0.4595 0.4783; H 0.0988 0.3827 0.4583; H 0.9846 0.3994 0.5093; H 0.4735 0.3745 0.4624; H 0.4586 0.4550 0.4696; H 0.5830 0.4111 0.5077; H 0.8569 0.4516 0.5756; H 0.7595 0.5105 0.6079; H 0.6412 0.4587 0.5744; H 0.5716 0.4816 0.6969; H 0.5680 0.4070 0.7203; H 0.4410 0.4252 0.6723; H 0.0377 0.4097 0.6635; H 0.9255 0.3849 0.7129; H 0.9378 0.4643 0.6998; H 0.2050 0.3442 0.7037; H 0.5068 0.3130 0.7343; H 0.0722 0.2021 0.5957; H 0.3268 0.1675 0.5414; H 0.7074 0.2156 0.5501; H 0.7518 0.1767 0.6386; H 0.0585 0.2423 0.6731; H 0.5469 0.1938 0.7215; H 0.0557 0.3231 0.5955; H 0.4651 0.2690 0.5071; H 0.6874 0.3371 0.5511; H 0.7630 0.2755 0.6938"}, "gas": {"Sm(C5H4SiMe3)3": {"search": "The learned potential OrbMol-v2 relaxed 40 shaken starts, with any groups turned, and no other isomer tried. DFT relaxed the shape that it has in the crystal's start, and the potential's lowest. The second ended lower, by 2.9 kJ/mol.", "ligand_atoms_at_bonding_distance": "Sm has 15 C", "dipole_D": 0.06, "structure_Å": "Sm -0.375 0.177 0.075; Si -1.498 -3.204 -1.909; Si 3.299 0.135 -1.777; Si -0.238 2.296 3.393; C -2.978 -4.332 -2.197; C -0.737 -2.745 -3.569; C -0.238 -4.120 -0.847; C 4.480 0.458 -0.347; C 4.069 0.779 -3.371; C 3.016 -1.720 -1.973; C 1.074 3.593 3.027; C -1.888 2.831 2.643; C -0.459 2.117 5.253; C -2.990 0.445 -0.688; C -3.040 -0.269 0.546; C 0.201 2.701 -0.859; C -0.361 2.023 -1.974; C 1.523 -1.032 1.681; C 0.274 -1.589 2.084; C -2.420 -0.409 -1.656; C -2.499 -1.552 0.325; C 1.466 2.120 -0.592; C 0.534 1.003 -2.357; C 1.532 0.328 2.059; C -0.480 -0.563 2.691; C -2.076 -1.655 -1.039; C 1.690 1.044 -1.500; C 0.278 0.655 2.663; H -3.453 -4.609 -1.242; H -2.681 -5.262 -2.710; H -3.739 -3.830 -2.814; H -0.411 -3.648 -4.111; H 0.142 -2.093 -3.450; H -1.464 -2.219 -4.209; H 0.087 -5.049 -1.343; H 0.662 -3.514 -0.655; H -0.670 -4.400 0.128; H 5.465 0.011 -0.561; H 4.120 0.030 0.601; H 4.635 1.538 -0.195; H 5.024 0.275 -3.589; H 3.395 0.615 -4.227; H 4.261 1.862 -3.304; H 2.566 -2.171 -1.075; H 2.354 -1.937 -2.827; H 3.971 -2.238 -2.161; H 2.060 3.284 3.410; H 0.816 4.549 3.511; H 1.176 3.783 1.947; H -2.687 2.110 2.880; H -1.838 2.927 1.545; H -2.201 3.811 3.041; H 0.487 1.822 5.733; H -1.207 1.343 5.488; H -0.794 3.062 5.710; H -3.355 1.459 -0.853; H -3.452 0.105 1.483; H -0.235 3.558 -0.344; H -1.321 2.245 -2.436; H 2.345 -1.578 1.218; H -0.028 -2.628 1.961; H -2.249 -0.158 -2.702; H -2.403 -2.335 1.077; H 2.159 2.449 0.179; H 0.389 0.316 -3.192; H 2.356 1.021 1.906; H -1.481 -0.676 3.106"}}}, "run_times": ["r²SCAN single point on a molecule, to choose its spin, in VASP (67 atoms): 63 s on 32 vCPUs (AMD EPYC).", "rev-vdW-DF2 relaxation of a crystal and its cell in VASP, 3 runs (536 atoms): 9,249 to 11,111 s each on 32 vCPUs (AMD EPYC, Intel Xeon).", "single points on a crystal, up to r²SCAN+rVV10, in VASP (536 atoms): 5,035 s on 32 vCPUs (Intel Xeon).", "single points on a crystal, up to PBE0, in VASP (536 atoms): 40,707 s on 32 vCPUs (AMD EPYC).", "rev-vdW-DF2 single point on a molecule in its crystal's shape, in VASP (67 atoms): 112 s on 32 vCPUs (AMD EPYC).", "a search of a molecule's shapes, with the learned potential OrbMol-v2 (67 atoms): 608 s on 8 vCPUs (AMD EPYC).", "rev-vdW-DF2 relaxation of a molecule in VASP, 2 runs (67 atoms): 1,103 to 2,843 s each on 32 vCPUs (AMD EPYC).", "single points on a molecule, up to r²SCAN+rVV10, in VASP (67 atoms): 343 s on 32 vCPUs (AMD EPYC).", "single points on a molecule, up to PBE0, in VASP (67 atoms): 824 s on 32 vCPUs (AMD EPYC)."]}